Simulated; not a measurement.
{"formula": "Rb3K2AuBi2", "space_group": "R-3m", "property": "refractive index and optical absorption", "method": {"name": "r²SCAN with spin–orbit coupling, by independent particles, with the shift that would give HSE06's gap without the coupling, and without excitons, local fields or phonons", "program": "dft", "known_error": "In our tests it missed 15 measured gaps of compounds of Tl, Pb or Bi by 0.4 eV on average, mostly too low, and eight refractive indices were 4% too high."}, "notes": ["Each transition is smeared by 0.1 eV, which limits how well an onset is placed.", "The remaining notes are on the crystal's structure and ground state.", "The ground state's two gaps alone don't show whether spin–orbit coupling has inverted the bands.", "Without spin–orbit coupling, the gap in r²SCAN+rVV10 of a compound of Pb, Bi or Po can be far wider than the real one, as it is in PbTe and Bi₂Te₃.", "With spin–orbit coupling a gap in r²SCAN+rVV10 is usually too narrow, unless the bands are inverted, so it needn't be nearer the real one than the gap without."], "caution": "Some of these results are doubtful; see the notes after them.", "values": {"refractive_index_at_long_wavelengths": 2.81, "electronic_permittivity": 7.88, "refractive_index_at_589_nm": 3.28, "refractive_index_at_589_nm_by_polarisation": {"across c": 3.01, "along c": 3.79}, "birefringence_at_long_wavelengths": 0.714, "birefringence_at_589_nm": 0.783, "abbe_number": null, "onset_of_direct_absorption_at_1_per_μm_eV": 1.1, "onset_above_band_gap_eV": 0.64, "onset_of_direct_absorption_at_10_per_μm_eV": 1.63, "direct_absorption_at_589_nm_per_μm": 19, "efficiency_of_an_ideal_solar_cell_0.5_μm_thick_by_direct_absorption_percent": 8.2}, "structure": {"cell": {"a": 6.095, "c": 29.401}, "sites": [["Rb", "3a", 0, 0, 0], ["Rb", "6c", 0, 0, 0.1366], ["K", "6c", 0, 0, 0.2835], ["Au", "3b", 0, 0, 0.5], ["Bi", "6c", 0, 0, 0.407]], "relaxed_in": "r²SCAN+rVV10", "starting_structure": "a guess, made by putting other elements into another crystal's structure, and relaxing or resizing it with learned potentials"}, "ground_state": {"method": "r²SCAN+rVV10", "program": "dft", "energy_above_hull_meV_per_atom": 0, "magnetic_order": "none"}, "notes_on_the_results": {"notes": ["Every transition is moved up by 0.09 eV, which without the coupling would make the least direct gap 1.19 eV, as in HSE06. The coupling narrows r²SCAN's least direct gap by 0.38 eV, to 0.72 eV, which the shift makes 0.80 eV. It narrows r²SCAN's band gap by 0.43 eV, and the same change turns the 0.89 eV in HSE06 into 0.46 eV.", "Some polarisation reaches 1 per μm at 1.03 eV, and at 1.24 eV all of them do, a spread of 0.21 eV. By axis, it is first reached at 1.03 eV across c and 1.24 eV along c.", "Up to 8 eV, the mean ε₂, smoothed by 0.1 eV, has peaks of 12 at 2.6 eV and 3.6 at 5.7 eV.", "Light of 589 nm lies above the direct gap, so the index there is the real part of a complex one, which we haven't tested and which can change fast with the wavelength. The mean index rises by 0.2820 from 656 to 486 nm, for an Abbe number of 8.1, which doesn't count, since the crystal absorbs at or near those wavelengths.", "Sunlight (AM1.5G) offers 66.8 mA/cm² above the band gap of 0.46 eV, of which a film 500 nm thick on a mirror, with no reflection at its front, absorbs 45.9 by direct transitions. With only the radiative loss of a perfect absorber with that gap, a film's efficiency would be 8.2%. With so indirect a gap a real film also absorbs with a phonon's help, as silicon does, and could be far more efficient.", "Without the coupling, by the same functional and shift, absorption would reach 1 per μm at 1.43 eV, which is 0.54 eV above its band gap of 0.89 eV; the spread between polarisations would be 0.15 eV; at 589 nm the absorption would be 16 per μm and the index 4.06; a film's efficiency would be 18.0%."]}, "run_times": {"this_property": ["r²SCAN single point, 2 runs (8 atoms): 8 s (32 k-points) and 13 s (108 k-points) on 4 vCPUs (Intel Xeon).", "r²SCAN single point with band energies, 2 runs (8 atoms, 108 k-points): 12 s (bands at 6 k-points) and 24 s (bands at 49 k-points) on 4 vCPUs (Intel Xeon).", "HSE06 single point with band energies (8 atoms, 49 k-points, bands at 3 k-points): 58 s on 16 vCPUs (Intel Xeon).", "r²SCAN+SOC single point with band energies (8 atoms, 49 k-points, with a search for the band edges over many further k-points): 10 s on 16 vCPUs (Intel Xeon).", "r²SCAN+SOC ground state and band symmetries (8 atoms, 4×4×4 k-mesh): 34 s on 16 vCPUs (Intel Xeon).", "r²SCAN+SOC single point with independent-particle optics (8 atoms, 108 k-points, 2,916-point k-mesh for the optics, 202 bands): 5.3 min on 16 vCPUs (Intel Xeon).", "r²SCAN single point with independent-particle optics (8 atoms, 108 k-points, 2,916-point k-mesh for the optics, 101 bands): 25 s on 16 vCPUs (AMD EPYC).", "r²SCAN single point with independent-particle optics (8 atoms, 108 k-points, 101 bands, k·p interpolation between the k-points): 70 s on 4 vCPUs (Intel Xeon).", "Together these used 2.1 vCPU-hours."]}}